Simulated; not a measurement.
{"formula": "C4H16N10O6Se", "space_group": "P-1", "property": "band gap", "method": {"name": "HSE06, without phonons or spin–orbit coupling, but for the values that name the coupling", "program": "dft", "known_error": "In our tests on crystals of molecules or rare-gas atoms, HSE06's gap was 2 to 4.6 eV narrower than our G₀W₀'s and 3.8 narrower than one measured band gap, though 0.3 above one edge of absorption."}, "notes": ["Coordinates of k are in the reciprocal axes of the conventional cell."], "structure": {"cell": {"a": 6.076, "b": 6.201, "c": 17.89, "alpha": 95.85, "beta": 99.81, "gamma": 96.73}, "sites": [["C", "2i", 0.0746, 0.2757, 0.0652], ["C", "2i", 0.2248, 0.7766, 0.026], ["C", "2i", 0.2759, 0.226, 0.4832], ["C", "2i", 0.4302, 0.7136, 0.4229], ["H", "2i", 0.0231, 0.7718, 0.1122], ["H", "2i", 0.0637, 0.7799, 0.5293], ["H", "2i", 0.0484, 0.1896, 0.3854], ["H", "2i", 0.0641, 0.0253, 0.2575], ["H", "2i", 0.1158, 0.2905, 0.1816], ["H", "2i", 0.1447, 0.6379, 0.3424], ["H", "2i", 0.2497, 0.7073, 0.9079], ["H", "2i", 0.2745, 0.1923, 0.2919], ["H", "2i", 0.2398, 0.2941, 0.6006], ["H", "2i", 0.315, 0.7039, 0.6908], ["H", "2i", 0.3644, 0.337, 0.1457], ["H", "2i", 0.4037, 0.9558, 0.7191], ["H", "2i", 0.3901, 0.7007, 0.3066], ["H", "2i", 0.465, 0.8102, 0.1213], ["H", "2i", 0.4351, 0.2163, 0.9651], ["H", "2i", 0.491, 0.1971, 0.4007], ["O", "2i", 0.0182, 0.2335, 0.7957], ["O", "2i", 0.1099, 0.1742, 0.2842], ["O", "2i", 0.1694, 0.4251, 0.6827], ["O", "2i", 0.3295, 0.597, 0.8276], ["O", "2i", 0.4202, 0.829, 0.6839], ["O", "2i", 0.4447, 0.2131, 0.7739], ["N", "2i", 0.0387, 0.7709, 0.0556], ["N", "2i", 0.0671, 0.1924, 0.4435], ["N", "2i", 0.1548, 0.262, 0.0012], ["N", "2i", 0.1574, 0.7498, 0.9492], ["N", "2i", 0.1928, 0.3102, 0.1362], ["N", "2i", 0.3162, 0.6627, 0.3512], ["N", "2i", 0.3446, 0.735, 0.4855], ["N", "2i", 0.3373, 0.2588, 0.5604], ["N", "2i", 0.4363, 0.8117, 0.0634], ["N", "2i", 0.4664, 0.2303, 0.4561], ["Se", "2i", 0.2396, 0.3668, 0.7711]], "relaxed_in": "r²SCAN+rVV10", "starting_structure": "a measured one from the Crystallography Open Database"}, "values": {"band_gap_eV": 4.41, "gap_type": "indirect", "valence_top_at": "zone-boundary point k = (0.5, 0, −0.5)", "conduction_bottom_at": "Γ", "least_direct_gap_eV": 4.54, "least_direct_gap_at": "Γ", "band_gap_with_spin_orbit_eV": 4.41}, "ground_state": {"method": "r²SCAN+rVV10", "program": "dft", "energy_above_hull_meV_per_atom": 175, "band_gap_eV": 3.29, "magnetic_order": "none"}, "notes_on_the_results": {"notes": ["Spin–orbit coupling doesn't change the gap in r²SCAN on this structure, and so is taken not to change HSE06's."]}, "run_times": {"this_property": ["HSE06 single point with band energies (74 atoms, 9 k-points, bands at 7 k-points): 20 s on 16 vCPUs (AMD EPYC).", "r²SCAN single point, 2 runs (74 atoms): 13 s (16 k-points) and 30 s (60 k-points) on 16 vCPUs (Intel Xeon).", "r²SCAN single point with band energies, 3 runs (74 atoms, 16 k-points): from 31 s (bands at 29 k-points) to 47 s (bands at 81 k-points) on 16 vCPUs (Intel Xeon), summing to 2.0 min.", "r²SCAN+SOC single point with band energies (74 atoms, 16 k-points, with a search for the band edges over many further k-points): 45 s on 16 vCPUs (Intel Xeon).", "Together these used 61 vCPU-minutes.", "Of these, the runs added for a study of the band edges with spin–orbit coupling (methods run: r²SCAN, r²SCAN+SOC) used 55 vCPU-minutes.", "A calculation may also rest on runs that weren't added for it."]}}